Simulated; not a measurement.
{"formula": "ZrCu2As2", "space_group": "P-3m1", "property": "Bader charges", "method": {"name": "r²SCAN, with Bader's analysis of the density", "program": "our DFT code", "known_error": "In our tests on over 100 crystals, our DFT code's and VASP's mean charges of an element differed by 0.01 e in the median, and by about 0.3 e at most, in perchlorates, where our DFT code's match a calculation with all the electrons."}, "notes": ["A Bader charge is not an oxidation state: in a salt it's usually smaller, and in an alloy it also counts how the atoms share the space.", "Our own script averages the atoms' charges, and gives any maximum of the density on a bond between two like atoms of a non-metal or metalloid to those atoms.", "Electrons between the atoms, as in an electride, count as an atom's unless the density has a maximum there."], "structure": {"cell": {"a": 3.947, "c": 6.345}, "sites": [["Zr", "1a", 0, 0, 0], ["Cu", "2d", "1/3", "2/3", 0.3609], ["As", "2d", "1/3", "2/3", 0.7512]], "relaxed_in": "r²SCAN", "starting_structure": "a calculated one from the Alexandria database"}, "values": {"mean_charges_e": {"Zr": 1.74, "Cu": 0.22, "As": -1.09}, "mean_basin_volumes_Å3": {"Zr": 14.3, "Cu": 13.4, "As": 22.3}}, "ground_state": {"method": "r²SCAN", "program": "our DFT code", "energy_above_hull_meV_per_atom": 0, "magnetic_order": "none"}, "run_times": {"this_property": ["Our DFT code, r²SCAN single point with Bader charges (5 atoms, 1,352 k-points): 18 s on 4 vCPUs (AMD EPYC)."]}}